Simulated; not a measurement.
{"series": "Ions by the loss of Me from MMe3, in the gas", "what_changes": "the central atom, M", "about": "These values are gathered from the members' own records, and the series may have further members that aren't given here. A pair of members is compared in the methods that have both. The methods disagree on it if two put it in opposite orders, each by more than any stated margin, and it's otherwise too close to tell if one is within that margin. Signs are counted likewise. A percentage is null where the mean size is within the margin. Agreement between methods doesn't show that they're right.", "quantities": [{"quantity": "the threshold at 0 K of dissociative attachment, with the electron on what is lost, in eV", "methods_and_checks": ["A threshold is the least energy that an electron has to bring for the parts at rest, with no barrier or resonance calculated, and a negative one means that the step gives out energy. Single points in PySCF, in a triple-zeta basis with diffuse functions (quadruple zeta for CCSD(T)), on ωB97X-D3(BJ) structures, with a shared spin–orbit shift and, unless the value is vertical, zero-point energy. A member may never have been made. Each ion has the lowest form that any start reached. Other isomers weren't searched for, and may lie lower. Thresholds of attachment aren't checked against measurements."], "members": [{"member": "e⁻ + ScMe3 → ScMe2 + CH3⁻", "ωB97M-V": 2.88, "PBE0-D3(BJ)": 2.87, "r²SCAN-D4": 2.8, "B2GP-PLYP-D3(BJ)": 2.91, "CCSD(T)": 2.98}, {"member": "e⁻ + YMe3 → YMe2 + CH3⁻", "ωB97M-V": 2.83, "PBE0-D3(BJ)": 2.76, "r²SCAN-D4": 2.7, "B2GP-PLYP-D3(BJ)": 2.75, "CCSD(T)": 2.76}, {"member": "e⁻ + LaMe3 → LaMe2 + CH3⁻", "ωB97M-V": 2.77, "PBE0-D3(BJ)": 2.72, "r²SCAN-D4": 2.63, "B2GP-PLYP-D3(BJ)": 2.68, "CCSD(T)": 2.65}, {"member": "e⁻ + LuMe3 → LuMe2 + CH3⁻", "ωB97M-V": 2.85, "PBE0-D3(BJ)": 2.78, "r²SCAN-D4": 2.76, "B2GP-PLYP-D3(BJ)": 2.78, "CCSD(T)": 2.74}, {"member": "e⁻ + TiMe3 → TiMe2 + CH3⁻", "ωB97M-V": 2.67, "PBE0-D3(BJ)": 2.74, "r²SCAN-D4": 2.77, "B2GP-PLYP-D3(BJ)": 2.75, "CCSD(T)": 2.82}, {"member": "e⁻ + ZrMe3 → ZrMe2 + CH3⁻", "note": "The singlet of ZrMe2 lies too close to its triplet to be sure of its spin.", "ωB97M-V": 3.17, "PBE0-D3(BJ)": 3.17, "r²SCAN-D4": 3.11, "B2GP-PLYP-D3(BJ)": 3.21, "CCSD(T)": 3.17}, {"member": "e⁻ + HfMe3 → HfMe2 + CH3⁻", "ωB97M-V": 3.0, "PBE0-D3(BJ)": 3.21, "r²SCAN-D4": 3.24, "B2GP-PLYP-D3(BJ)": 3.1, "CCSD(T)": 2.87}, {"member": "e⁻ + VMe3 → VMe2 + CH3⁻", "ωB97M-V": 2.24, "PBE0-D3(BJ)": 2.31, "r²SCAN-D4": 2.37, "B2GP-PLYP-D3(BJ)": 2.27, "CCSD(T)": 2.29}, {"member": "e⁻ + NbMe3 → NbMe2 + CH3⁻", "ωB97M-V": 2.74, "PBE0-D3(BJ)": 2.79, "r²SCAN-D4": 2.76, "B2GP-PLYP-D3(BJ)": 2.81, "CCSD(T)": 2.75}, {"member": "e⁻ + TaMe3 → TaMe2 + CH3⁻", "note": "The triplet of TaMe3 lies too close to its singlet to be sure of its spin. In ωB97M-V, TaMe3 is a mixture of spins (⟨S²⟩ is 0.27, against 0.00 for a pure singlet), and no energy is corrected for that. Its own record has more doubts.", "ωB97M-V": 3.06, "PBE0-D3(BJ)": 3.18, "r²SCAN-D4": 3.12, "B2GP-PLYP-D3(BJ)": 3.16, "CCSD(T)": 3.05}, {"member": "e⁻ + MoMe3 → MoMe2 + CH3⁻", "ωB97M-V": 2.45, "PBE0-D3(BJ)": 2.52, "r²SCAN-D4": 2.51, "B2GP-PLYP-D3(BJ)": 2.53, "CCSD(T)": 2.43}, {"member": "e⁻ + WMe3 → WMe2 + CH3⁻", "ωB97M-V": 2.97, "PBE0-D3(BJ)": 3.03, "r²SCAN-D4": 3.0, "B2GP-PLYP-D3(BJ)": 3.05, "CCSD(T)": 2.89}, {"member": "e⁻ + ReMe3 → ReMe2 + CH3⁻", "ωB97M-V": 2.48, "PBE0-D3(BJ)": 2.75, "r²SCAN-D4": 2.92, "B2GP-PLYP-D3(BJ)": 2.67, "CCSD(T)": 2.49}, {"member": "e⁻ + RuMe3 → RuMe2 + CH3⁻", "ωB97M-V": 2.35, "PBE0-D3(BJ)": 2.48, "r²SCAN-D4": 2.56, "B2GP-PLYP-D3(BJ)": 2.52, "CCSD(T)": 2.44}, {"member": "e⁻ + OsMe3 → OsMe2 + CH3⁻", "ωB97M-V": 2.54, "PBE0-D3(BJ)": 2.76, "r²SCAN-D4": 2.72, "B2GP-PLYP-D3(BJ)": 2.67, "CCSD(T)": 2.52}, {"member": "e⁻ + RhMe3 → RhMe2 + CH3⁻", "ωB97M-V": 2.33, "PBE0-D3(BJ)": 2.45, "r²SCAN-D4": 2.58, "B2GP-PLYP-D3(BJ)": 2.58, "CCSD(T)": 2.5}, {"member": "e⁻ + IrMe3 → IrMe2 + CH3⁻", "ωB97M-V": 2.54, "PBE0-D3(BJ)": 2.73, "r²SCAN-D4": 2.77, "B2GP-PLYP-D3(BJ)": 2.76, "CCSD(T)": 2.65}, {"member": "e⁻ + PtMe3 → PtMe2 + CH3⁻", "ωB97M-V": 1.25, "PBE0-D3(BJ)": 1.38, "r²SCAN-D4": 1.42, "B2GP-PLYP-D3(BJ)": 1.25, "CCSD(T)": 1.14}, {"member": "e⁻ + AuMe3 → AuMe2 + CH3⁻", "ωB97M-V": 1.7, "PBE0-D3(BJ)": 1.76, "r²SCAN-D4": 1.69, "B2GP-PLYP-D3(BJ)": 1.75, "CCSD(T)": 1.73}, {"member": "e⁻ + BMe3 → BMe2 + CH3⁻", "ωB97M-V": 4.43, "PBE0-D3(BJ)": 4.37, "r²SCAN-D4": 4.2, "B2GP-PLYP-D3(BJ)": 4.37, "CCSD(T)": 4.35}, {"member": "e⁻ + AlMe3 → AlMe2 + CH3⁻", "ωB97M-V": 3.58, "PBE0-D3(BJ)": 3.45, "r²SCAN-D4": 3.38, "B2GP-PLYP-D3(BJ)": 3.49, "CCSD(T)": 3.49}, {"member": "e⁻ + GaMe3 → GaMe2 + CH3⁻", "ωB97M-V": 3.18, "PBE0-D3(BJ)": 3.2, "r²SCAN-D4": 3.11, "B2GP-PLYP-D3(BJ)": 3.22, "CCSD(T)": 3.21}, {"member": "e⁻ + InMe3 → InMe2 + CH3⁻", "ωB97M-V": 2.68, "PBE0-D3(BJ)": 2.67, "r²SCAN-D4": 2.55, "B2GP-PLYP-D3(BJ)": 2.67, "CCSD(T)": 2.66}, {"member": "e⁻ + SiMe3 → SiMe2 + CH3⁻", "ωB97M-V": 2.52, "PBE0-D3(BJ)": 2.91, "r²SCAN-D4": 2.93, "B2GP-PLYP-D3(BJ)": 2.73, "CCSD(T)": 2.59}, {"member": "e⁻ + GeMe3 → GeMe2 + CH3⁻", "note": "GeMe2 keeps 1 imaginary mode, of up to 65i cm⁻¹, which pushing the atoms that way didn't remove.", "ωB97M-V": 1.95, "PBE0-D3(BJ)": 2.2, "r²SCAN-D4": 2.19, "B2GP-PLYP-D3(BJ)": 2.1, "CCSD(T)": 2.0}, {"member": "e⁻ + SnMe3 → SnMe2 + CH3⁻", "ωB97M-V": 1.61, "PBE0-D3(BJ)": 1.76, "r²SCAN-D4": 1.74, "B2GP-PLYP-D3(BJ)": 1.62, "CCSD(T)": 1.58}, {"member": "e⁻ + PMe3 → PMe2 + CH3⁻", "ωB97M-V": 3.1, "PBE0-D3(BJ)": 3.09, "r²SCAN-D4": 2.95, "B2GP-PLYP-D3(BJ)": 3.06, "CCSD(T)": 3.05}, {"member": "e⁻ + AsMe3 → AsMe2 + CH3⁻", "ωB97M-V": 2.69, "PBE0-D3(BJ)": 2.76, "r²SCAN-D4": 2.64, "B2GP-PLYP-D3(BJ)": 2.72, "CCSD(T)": 2.69}, {"member": "e⁻ + SbMe3 → SbMe2 + CH3⁻", "ωB97M-V": 2.45, "PBE0-D3(BJ)": 2.53, "r²SCAN-D4": 2.42, "B2GP-PLYP-D3(BJ)": 2.49, "CCSD(T)": 2.44}, {"member": "e⁻ + BiMe3 → BiMe2 + CH3⁻", "ωB97M-V": 2.12, "PBE0-D3(BJ)": 2.22, "r²SCAN-D4": 2.11, "B2GP-PLYP-D3(BJ)": 2.16, "CCSD(T)": 2.09}], "agreement": {"margin": 0.05, "all methods": {"on_each_member's_sign": {"agree": 30, "disagree": 0}, "on_each_pair's_order": {"agree": 344, "disagree": 41, "too_close_to_tell": 50}}, "PBE0-D3(BJ) against ωB97M-V": {"on_each_member's_sign": {"agree": 30, "disagree": 0}, "on_each_pair's_order": {"agree": 365, "disagree": 11, "too_close_to_tell": 59}, "mean_difference": 0.0807, "mean_absolute_difference_as_percent_of_the_mean_size": 4.1, "mean_absolute_difference_in_changes_between_members_as_percent_of_their_mean_size": 19.9}, "r²SCAN-D4 against ωB97M-V": {"on_each_member's_sign": {"agree": 30, "disagree": 0}, "on_each_pair's_order": {"agree": 354, "disagree": 36, "too_close_to_tell": 45}, "mean_difference": 0.0507, "mean_absolute_difference_as_percent_of_the_mean_size": 5.4, "mean_absolute_difference_in_changes_between_members_as_percent_of_their_mean_size": 30.5}, "B2GP-PLYP-D3(BJ) against ωB97M-V": {"on_each_member's_sign": {"agree": 30, "disagree": 0}, "on_each_pair's_order": {"agree": 381, "disagree": 6, "too_close_to_tell": 48}, "mean_difference": 0.0567, "mean_absolute_difference_as_percent_of_the_mean_size": 3.3, "mean_absolute_difference_in_changes_between_members_as_percent_of_their_mean_size": 16.4}, "CCSD(T) against ωB97M-V": {"on_each_member's_sign": {"agree": 30, "disagree": 0}, "on_each_pair's_order": {"agree": 393, "disagree": 8, "too_close_to_tell": 34}, "mean_difference": -0.00367, "mean_absolute_difference_as_percent_of_the_mean_size": 2.3, "mean_absolute_difference_in_changes_between_members_as_percent_of_their_mean_size": 13.9}}}, {"quantity": "the threshold at 0 K of dissociative ionisation, in eV", "methods_and_checks": ["A threshold is the least energy that an electron has to bring for the parts at rest, with no barrier or resonance calculated, and a negative one means that the step gives out energy. Single points in PySCF, in a triple-zeta basis with diffuse functions (quadruple zeta for CCSD(T)), on ωB97X-D3(BJ) structures, with a shared spin–orbit shift and, unless the value is vertical, zero-point energy. A member may never have been made. Each ion has the lowest form that any start reached. Other isomers weren't searched for, and may lie lower. The check that follows covers only the members that are marked as within it. On 16 measured thresholds of dissociative ionisation (of halomethanes, three hydrides and three carbonyls), ωB97M-V is off by a mean of 0.25 eV (2.1%), which passes the limit of 3% that was set beforehand, as do its trends."], "members": [{"member": "e⁻ + ScMe3 → ScMe2⁺ + CH3 + 2 e⁻", "ωB97M-V": 8.93, "PBE0-D3(BJ)": 8.81, "r²SCAN-D4": 8.65, "B2GP-PLYP-D3(BJ)": 8.92, "CCSD(T)": 9.11}, {"member": "e⁻ + YMe3 → YMe2⁺ + CH3 + 2 e⁻", "ωB97M-V": 8.56, "PBE0-D3(BJ)": 8.42, "r²SCAN-D4": 8.28, "B2GP-PLYP-D3(BJ)": 8.46, "CCSD(T)": 8.6}, {"member": "e⁻ + LaMe3 → LaMe2⁺ + CH3 + 2 e⁻", "ωB97M-V": 7.93, "PBE0-D3(BJ)": 7.85, "r²SCAN-D4": 7.7, "B2GP-PLYP-D3(BJ)": 7.87, "CCSD(T)": 7.91}, {"member": "e⁻ + LuMe3 → LuMe2⁺ + CH3 + 2 e⁻", "ωB97M-V": 8.82, "PBE0-D3(BJ)": 8.66, "r²SCAN-D4": 8.59, "B2GP-PLYP-D3(BJ)": 8.67, "CCSD(T)": 8.75}, {"member": "e⁻ + TiMe3 → TiMe2⁺ + CH3 + 2 e⁻", "ωB97M-V": 9.38, "PBE0-D3(BJ)": 9.35, "r²SCAN-D4": 9.34, "B2GP-PLYP-D3(BJ)": 9.4, "CCSD(T)": 9.59}, {"member": "e⁻ + ZrMe3 → ZrMe2⁺ + CH3 + 2 e⁻", "ωB97M-V": 9.34, "PBE0-D3(BJ)": 9.29, "r²SCAN-D4": 9.2, "B2GP-PLYP-D3(BJ)": 9.28, "CCSD(T)": 9.39}, {"member": "e⁻ + HfMe3 → HfMe2⁺ + CH3 + 2 e⁻", "ωB97M-V": 9.5, "PBE0-D3(BJ)": 9.4, "r²SCAN-D4": 9.34, "B2GP-PLYP-D3(BJ)": 9.38, "CCSD(T)": 9.52}, {"member": "e⁻ + VMe3 → VMe2⁺ (rearranged) + CH3 + 2 e⁻", "note": "VMe2⁺ has 2 new V–H contacts at a bonding distance (2.04 Å) and 1 new C–C contact at a bonding distance (1.53 Å). So this value isn't comparable with an intact ion's.", "ωB97M-V": 8.74, "PBE0-D3(BJ)": 8.67, "r²SCAN-D4": 8.93, "B2GP-PLYP-D3(BJ)": 8.64, "CCSD(T)": 8.98}, {"member": "e⁻ + NbMe3 → NbMe2⁺ + CH3 + 2 e⁻", "ωB97M-V": 9.43, "PBE0-D3(BJ)": 9.38, "r²SCAN-D4": 9.25, "B2GP-PLYP-D3(BJ)": 9.35, "CCSD(T)": 9.5}, {"member": "e⁻ + TaMe3 → TaMe2⁺ + CH3 + 2 e⁻", "note": "The triplet of TaMe3 lies too close to its singlet to be sure of its spin. In ωB97M-V, TaMe3 is a mixture of spins (⟨S²⟩ is 0.27, against 0.00 for a pure singlet), and no energy is corrected for that.", "ωB97M-V": 9.77, "PBE0-D3(BJ)": 9.57, "r²SCAN-D4": 9.49, "B2GP-PLYP-D3(BJ)": 9.64, "CCSD(T)": 9.77}, {"member": "e⁻ + MoMe3 → MoMe2⁺ + CH3 + 2 e⁻", "ωB97M-V": 9.81, "PBE0-D3(BJ)": 9.85, "r²SCAN-D4": 9.91, "B2GP-PLYP-D3(BJ)": 9.86, "CCSD(T)": 9.97}, {"member": "e⁻ + RuMe3 → RuMe2⁺ + CH3 + 2 e⁻", "ωB97M-V": 9.79, "PBE0-D3(BJ)": 9.67, "r²SCAN-D4": 9.62, "B2GP-PLYP-D3(BJ)": 9.77, "CCSD(T)": 9.8}, {"member": "e⁻ + OsMe3 → OsMe2⁺ + CH3 + 2 e⁻", "ωB97M-V": 10.09, "PBE0-D3(BJ)": 10.08, "r²SCAN-D4": 9.98, "B2GP-PLYP-D3(BJ)": 10.13, "CCSD(T)": 10.11}, {"member": "e⁻ + RhMe3 → RhMe2⁺ + CH3 + 2 e⁻", "note": "The methods disagree on the spin of RhMe2⁺: the singlet is lower in ωB97M-V, by up to 0.06 eV. The relaxed RhMe2⁺ is taken as the triplet in every method.", "ωB97M-V": 10.4, "PBE0-D3(BJ)": 10.28, "r²SCAN-D4": 10.28, "B2GP-PLYP-D3(BJ)": 10.51, "CCSD(T)": 10.54}, {"member": "e⁻ + IrMe3 → IrMe2⁺ + CH3 + 2 e⁻", "note": "The spin–orbit shift, which is only rough for a transition metal's ions, is 0.31 eV for this value.", "ωB97M-V": 10.5, "PBE0-D3(BJ)": 10.48, "r²SCAN-D4": 10.44, "B2GP-PLYP-D3(BJ)": 10.62, "CCSD(T)": 10.65}, {"member": "e⁻ + PtMe3 → PtMe2⁺ + CH3 + 2 e⁻", "ωB97M-V": 9.6, "PBE0-D3(BJ)": 9.61, "r²SCAN-D4": 9.64, "B2GP-PLYP-D3(BJ)": 9.63, "CCSD(T)": 9.66}, {"member": "e⁻ + AuMe3 → AuMe2⁺ + CH3 + 2 e⁻", "ωB97M-V": 9.14, "PBE0-D3(BJ)": 9.09, "r²SCAN-D4": 9.01, "B2GP-PLYP-D3(BJ)": 9.03, "CCSD(T)": 9.12}, {"member": "e⁻ + BMe3 → BMe2⁺ + CH3 + 2 e⁻", "ωB97M-V": 10.35, "PBE0-D3(BJ)": 10.37, "r²SCAN-D4": 10.18, "B2GP-PLYP-D3(BJ)": 10.31, "CCSD(T)": 10.47}, {"member": "e⁻ + AlMe3 → AlMe2⁺ + CH3 + 2 e⁻", "ωB97M-V": 9.62, "PBE0-D3(BJ)": 9.58, "r²SCAN-D4": 9.51, "B2GP-PLYP-D3(BJ)": 9.55, "CCSD(T)": 9.71}, {"member": "e⁻ + GaMe3 → GaMe2⁺ + CH3 + 2 e⁻", "ωB97M-V": 9.12, "PBE0-D3(BJ)": 9.04, "r²SCAN-D4": 8.98, "B2GP-PLYP-D3(BJ)": 9.05, "CCSD(T)": 9.22}, {"member": "e⁻ + InMe3 → InMe2⁺ + CH3 + 2 e⁻", "ωB97M-V": 8.55, "PBE0-D3(BJ)": 8.41, "r²SCAN-D4": 8.31, "B2GP-PLYP-D3(BJ)": 8.41, "CCSD(T)": 8.57}, {"member": "e⁻ + SiMe3 → SiMe2⁺ + CH3 + 2 e⁻", "ωB97M-V": 10.32, "PBE0-D3(BJ)": 10.4, "r²SCAN-D4": 10.28, "B2GP-PLYP-D3(BJ)": 10.32, "CCSD(T)": 10.49}, {"member": "e⁻ + GeMe3 → GeMe2⁺ + CH3 + 2 e⁻", "ωB97M-V": 9.85, "PBE0-D3(BJ)": 9.86, "r²SCAN-D4": 9.78, "B2GP-PLYP-D3(BJ)": 9.85, "CCSD(T)": 10.01}, {"member": "e⁻ + SnMe3 → SnMe2⁺ + CH3 + 2 e⁻", "ωB97M-V": 9.32, "PBE0-D3(BJ)": 9.26, "r²SCAN-D4": 9.16, "B2GP-PLYP-D3(BJ)": 9.24, "CCSD(T)": 9.4}, {"member": "e⁻ + PMe3 → PMe2⁺ + CH3 + 2 e⁻", "ωB97M-V": 10.92, "PBE0-D3(BJ)": 11.0, "r²SCAN-D4": 10.86, "B2GP-PLYP-D3(BJ)": 10.93, "CCSD(T)": 11.05}, {"member": "e⁻ + AsMe3 → AsMe2⁺ + CH3 + 2 e⁻", "ωB97M-V": 10.51, "PBE0-D3(BJ)": 10.55, "r²SCAN-D4": 10.47, "B2GP-PLYP-D3(BJ)": 10.5, "CCSD(T)": 10.6}, {"member": "e⁻ + SbMe3 → SbMe2⁺ + CH3 + 2 e⁻", "ωB97M-V": 9.98, "PBE0-D3(BJ)": 9.97, "r²SCAN-D4": 9.89, "B2GP-PLYP-D3(BJ)": 9.91, "CCSD(T)": 9.99}, {"member": "e⁻ + BiMe3 → BiMe2⁺ + CH3 + 2 e⁻", "ωB97M-V": 9.31, "PBE0-D3(BJ)": 9.31, "r²SCAN-D4": 9.23, "B2GP-PLYP-D3(BJ)": 9.25, "CCSD(T)": 9.28}], "agreement": {"margin": 0.05, "all methods": {"on_each_member's_sign": {"agree": 28, "disagree": 0}, "on_each_pair's_order": {"agree": 347, "disagree": 8, "too_close_to_tell": 23}}, "PBE0-D3(BJ) against ωB97M-V": {"on_each_member's_sign": {"agree": 28, "disagree": 0}, "on_each_pair's_order": {"agree": 356, "disagree": 1, "too_close_to_tell": 21}, "mean_difference": -0.0489, "mean_absolute_difference_as_percent_of_the_mean_size": 0.7, "mean_absolute_difference_in_changes_between_members_as_percent_of_their_mean_size": 10.4}, "r²SCAN-D4 against ωB97M-V": {"on_each_member's_sign": {"agree": 28, "disagree": 0}, "on_each_pair's_order": {"agree": 352, "disagree": 3, "too_close_to_tell": 23}, "mean_difference": -0.117, "mean_absolute_difference_as_percent_of_the_mean_size": 1.5, "mean_absolute_difference_in_changes_between_members_as_percent_of_their_mean_size": 15.3}, "B2GP-PLYP-D3(BJ) against ωB97M-V": {"on_each_member's_sign": {"agree": 28, "disagree": 0}, "on_each_pair's_order": {"agree": 357, "disagree": 0, "too_close_to_tell": 21}, "mean_difference": -0.0393, "mean_absolute_difference_as_percent_of_the_mean_size": 0.7, "mean_absolute_difference_in_changes_between_members_as_percent_of_their_mean_size": 10.1}, "CCSD(T) against ωB97M-V": {"on_each_member's_sign": {"agree": 28, "disagree": 0}, "on_each_pair's_order": {"agree": 356, "disagree": 2, "too_close_to_tell": 20}, "mean_difference": 0.0779, "mean_absolute_difference_as_percent_of_the_mean_size": 0.9, "mean_absolute_difference_in_changes_between_members_as_percent_of_their_mean_size": 11.5}}}, {"quantity": "the threshold at 0 K of dissociative attachment, with the electron on what remains, in eV", "methods_and_checks": ["A threshold is the least energy that an electron has to bring for the parts at rest, with no barrier or resonance calculated, and a negative one means that the step gives out energy. Single points in PySCF, in a triple-zeta basis with diffuse functions (quadruple zeta for CCSD(T)), on ωB97X-D3(BJ) structures, with a shared spin–orbit shift and, unless the value is vertical, zero-point energy. A member may never have been made. Each ion has the lowest form that any start reached. Other isomers weren't searched for, and may lie lower. Thresholds of attachment aren't checked against measurements."], "members": [{"member": "e⁻ + ScMe3 → ScMe2⁻ + CH3", "note": "In the reference determinant of CCSD(T), ScMe2⁻ is a mixture of spins (⟨S²⟩ is 0.45, against 0.00 for a pure singlet), which makes CCSD(T) less sure.", "ωB97M-V": 2.2, "PBE0-D3(BJ)": 2.14, "r²SCAN-D4": 1.94, "B2GP-PLYP-D3(BJ)": 2.09, "CCSD(T)": 2.08}, {"member": "e⁻ + YMe3 → YMe2⁻ + CH3", "ωB97M-V": 1.98, "PBE0-D3(BJ)": 1.88, "r²SCAN-D4": 1.85, "B2GP-PLYP-D3(BJ)": 1.8, "CCSD(T)": 1.69}, {"member": "e⁻ + LaMe3 → LaMe2⁻ + CH3", "ωB97M-V": 2.01, "PBE0-D3(BJ)": 1.93, "r²SCAN-D4": 1.91, "B2GP-PLYP-D3(BJ)": 1.83, "CCSD(T)": 1.69}, {"member": "e⁻ + LuMe3 → LuMe2⁻ + CH3", "ωB97M-V": 1.93, "PBE0-D3(BJ)": 1.84, "r²SCAN-D4": 1.83, "B2GP-PLYP-D3(BJ)": 1.79, "CCSD(T)": 1.6}, {"member": "e⁻ + TiMe3 → TiMe2⁻ + CH3", "note": "In ωB97M-V, TiMe2⁻ is a mixture of spins (⟨S²⟩ is 1.05, against 0.75 for a pure doublet), and no energy is corrected for that.", "ωB97M-V": 2.2, "PBE0-D3(BJ)": 2.21, "r²SCAN-D4": 2.19, "B2GP-PLYP-D3(BJ)": 2.29, "CCSD(T)": 2.23}, {"member": "e⁻ + ZrMe3 → ZrMe2⁻ + CH3", "note": "In the reference determinant of B2GP-PLYP-D3(BJ), ZrMe2⁻ is a mixture of spins (⟨S²⟩ is 1.11, against 0.75 for a pure doublet), which makes B2GP-PLYP-D3(BJ) less sure.", "ωB97M-V": 2.5, "PBE0-D3(BJ)": 2.53, "r²SCAN-D4": 2.42, "B2GP-PLYP-D3(BJ)": 2.54, "CCSD(T)": 2.33}, {"member": "e⁻ + HfMe3 → HfMe2⁻ + CH3", "ωB97M-V": 2.74, "PBE0-D3(BJ)": 2.74, "r²SCAN-D4": 2.69, "B2GP-PLYP-D3(BJ)": 2.7, "CCSD(T)": 2.53}, {"member": "e⁻ + VMe3 → VMe2⁻ + CH3", "ωB97M-V": 1.72, "PBE0-D3(BJ)": 1.59, "r²SCAN-D4": 1.55, "B2GP-PLYP-D3(BJ)": 1.72, "CCSD(T)": 1.71}, {"member": "e⁻ + NbMe3 → NbMe2⁻ + CH3", "note": "The triplet of NbMe2⁻ lies too close to its quintet to be sure of its spin.", "ωB97M-V": 2.21, "PBE0-D3(BJ)": 2.06, "r²SCAN-D4": 1.92, "B2GP-PLYP-D3(BJ)": 2.23, "CCSD(T)": 2.15}, {"member": "e⁻ + TaMe3 → TaMe2⁻ + CH3", "note": "The methods disagree on the spin of TaMe2⁻: the singlet is lower in r²SCAN-D4, by up to 0.03 eV. The relaxed TaMe2⁻ is taken as the triplet in every method. The triplet of TaMe3 lies too close to its singlet to be sure of its spin. Its own record has more doubts.", "ωB97M-V": 2.66, "PBE0-D3(BJ)": 2.67, "r²SCAN-D4": 2.7, "B2GP-PLYP-D3(BJ)": 2.68, "CCSD(T)": 2.47}, {"member": "e⁻ + MoMe3 → MoMe2⁻ + CH3", "note": "The methods disagree on the spin of MoMe2⁻: the quartet is lower in ωB97M-V, by up to 0.02 eV. The relaxed MoMe2⁻ is taken as the sextet in every method.", "ωB97M-V": 1.98, "PBE0-D3(BJ)": 1.98, "r²SCAN-D4": 2.02, "B2GP-PLYP-D3(BJ)": 2.01, "CCSD(T)": 1.83}, {"member": "e⁻ + RuMe3 → RuMe2⁻ + CH3", "note": "The methods disagree on the spin of RuMe2⁻: the doublet is lower in r²SCAN-D4, by up to 0.07 eV. The relaxed RuMe2⁻ is taken as the quartet in every method.", "ωB97M-V": 1.36, "PBE0-D3(BJ)": 1.6, "r²SCAN-D4": 1.69, "B2GP-PLYP-D3(BJ)": 1.5, "CCSD(T)": 1.36}, {"member": "e⁻ + OsMe3 → OsMe2⁻ + CH3", "ωB97M-V": 1.45, "PBE0-D3(BJ)": 1.73, "r²SCAN-D4": 1.73, "B2GP-PLYP-D3(BJ)": 1.6, "CCSD(T)": 1.38}, {"member": "e⁻ + RhMe3 → RhMe2⁻ + CH3", "ωB97M-V": 1.55, "PBE0-D3(BJ)": 1.56, "r²SCAN-D4": 1.48, "B2GP-PLYP-D3(BJ)": 1.45, "CCSD(T)": 1.46}, {"member": "e⁻ + IrMe3 → IrMe2⁻ + CH3", "note": "The triplet of IrMe2⁻ lies too close to its singlet to be sure of its spin.", "ωB97M-V": 1.74, "PBE0-D3(BJ)": 1.74, "r²SCAN-D4": 1.64, "B2GP-PLYP-D3(BJ)": 1.57, "CCSD(T)": 1.52}, {"member": "e⁻ + PtMe3 → PtMe2⁻ + CH3", "ωB97M-V": 0.35, "PBE0-D3(BJ)": 0.45, "r²SCAN-D4": 0.43, "B2GP-PLYP-D3(BJ)": 0.42, "CCSD(T)": 0.28}, {"member": "e⁻ + AuMe3 → AuMe2⁻ + CH3", "ωB97M-V": -0.97, "PBE0-D3(BJ)": -0.87, "r²SCAN-D4": -0.87, "B2GP-PLYP-D3(BJ)": -0.95, "CCSD(T)": -1.01}, {"member": "e⁻ + BMe3 → BMe2⁻ + CH3", "ωB97M-V": 4.43, "PBE0-D3(BJ)": 4.41, "r²SCAN-D4": 4.23, "B2GP-PLYP-D3(BJ)": 4.36, "CCSD(T)": 4.24}, {"member": "e⁻ + AlMe3 → AlMe2⁻ + CH3", "ωB97M-V": 2.7, "PBE0-D3(BJ)": 2.61, "r²SCAN-D4": 2.53, "B2GP-PLYP-D3(BJ)": 2.64, "CCSD(T)": 2.55}, {"member": "e⁻ + GaMe3 → GaMe2⁻ + CH3", "ωB97M-V": 2.25, "PBE0-D3(BJ)": 2.24, "r²SCAN-D4": 2.09, "B2GP-PLYP-D3(BJ)": 2.24, "CCSD(T)": 2.22}, {"member": "e⁻ + InMe3 → InMe2⁻ + CH3", "ωB97M-V": 1.5, "PBE0-D3(BJ)": 1.44, "r²SCAN-D4": 1.25, "B2GP-PLYP-D3(BJ)": 1.39, "CCSD(T)": 1.39}, {"member": "e⁻ + SiMe3 → SiMe2⁻ + CH3", "ωB97M-V": 2.25, "PBE0-D3(BJ)": 2.28, "r²SCAN-D4": 2.14, "B2GP-PLYP-D3(BJ)": 2.27, "CCSD(T)": 2.2}, {"member": "e⁻ + GeMe3 → GeMe2⁻ + CH3", "ωB97M-V": 1.54, "PBE0-D3(BJ)": 1.55, "r²SCAN-D4": 1.37, "B2GP-PLYP-D3(BJ)": 1.55, "CCSD(T)": 1.52}, {"member": "e⁻ + SnMe3 → SnMe2⁻ + CH3", "ωB97M-V": 0.95, "PBE0-D3(BJ)": 0.91, "r²SCAN-D4": 0.72, "B2GP-PLYP-D3(BJ)": 0.87, "CCSD(T)": 0.87}, {"member": "e⁻ + PMe3 → PMe2⁻ + CH3", "ωB97M-V": 2.55, "PBE0-D3(BJ)": 2.55, "r²SCAN-D4": 2.36, "B2GP-PLYP-D3(BJ)": 2.5, "CCSD(T)": 2.48}, {"member": "e⁻ + AsMe3 → AsMe2⁻ + CH3", "ωB97M-V": 2.1, "PBE0-D3(BJ)": 2.12, "r²SCAN-D4": 1.95, "B2GP-PLYP-D3(BJ)": 2.07, "CCSD(T)": 2.04}, {"member": "e⁻ + SbMe3 → SbMe2⁻ + CH3", "ωB97M-V": 1.67, "PBE0-D3(BJ)": 1.68, "r²SCAN-D4": 1.52, "B2GP-PLYP-D3(BJ)": 1.64, "CCSD(T)": 1.6}, {"member": "e⁻ + BiMe3 → BiMe2⁻ + CH3", "ωB97M-V": 1.28, "PBE0-D3(BJ)": 1.3, "r²SCAN-D4": 1.17, "B2GP-PLYP-D3(BJ)": 1.26, "CCSD(T)": 1.21}], "agreement": {"margin": 0.05, "all methods": {"on_each_member's_sign": {"agree": 28, "disagree": 0}, "on_each_pair's_order": {"agree": 321, "disagree": 22, "too_close_to_tell": 35}}, "PBE0-D3(BJ) against ωB97M-V": {"on_each_member's_sign": {"agree": 28, "disagree": 0}, "on_each_pair's_order": {"agree": 341, "disagree": 5, "too_close_to_tell": 32}, "mean_difference": 0.00143, "mean_absolute_difference_as_percent_of_the_mean_size": 3.1, "mean_absolute_difference_in_changes_between_members_as_percent_of_their_mean_size": 10.4}, "r²SCAN-D4 against ωB97M-V": {"on_each_member's_sign": {"agree": 28, "disagree": 0}, "on_each_pair's_order": {"agree": 332, "disagree": 13, "too_close_to_tell": 33}, "mean_difference": -0.085, "mean_absolute_difference_as_percent_of_the_mean_size": 7.5, "mean_absolute_difference_in_changes_between_members_as_percent_of_their_mean_size": 16.9}, "B2GP-PLYP-D3(BJ) against ωB97M-V": {"on_each_member's_sign": {"agree": 28, "disagree": 0}, "on_each_pair's_order": {"agree": 342, "disagree": 3, "too_close_to_tell": 33}, "mean_difference": -0.0275, "mean_absolute_difference_as_percent_of_the_mean_size": 3.6, "mean_absolute_difference_in_changes_between_members_as_percent_of_their_mean_size": 10.8}, "CCSD(T) against ωB97M-V": {"on_each_member's_sign": {"agree": 28, "disagree": 0}, "on_each_pair's_order": {"agree": 343, "disagree": 2, "too_close_to_tell": 33}, "mean_difference": -0.115, "mean_absolute_difference_as_percent_of_the_mean_size": 6.0, "mean_absolute_difference_in_changes_between_members_as_percent_of_their_mean_size": 11.4}}}]}